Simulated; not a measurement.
{"formula": "La2Cu7Zn2Al", "space_group": "P2/m", "property": "plasma frequency and Fermi velocity", "method": {"name": "r²SCAN", "program": "The DFT code and BoltzTraP2 26.3.1", "known_error": "In our tests on 28 metals, its plasma frequencies missed the measured ones by 13% in the median and were mostly too high, most of all in the magnets Fe and FeSn, at 1.7 and 2.6 times the measured."}, "notes": ["BoltzTraP2 interpolated the bands from 2094 irreducible k-points. The sums over the Fermi surface are at 300 K, without spin–orbit coupling. The plasma frequency is Drude's, unscreened. All electrons are taken to have one mean free path λ, which isn't calculated. Correlations that make electrons heavier are left out."], "structure": {"cell": {"a": 5.198, "b": 4.144, "c": 9.089, "beta": 90}, "sites": [["La", "2m", 0.2492, 0, 0.248], ["Cu", "1b", 0, 0.5, 0], ["Cu", "1e", 0.5, 0.5, 0], ["Cu", "1f", 0, 0.5, 0.5], ["Cu", "2m", 0.2467, 0, 0.5791], ["Cu", "2m", 0.2496, 0, 0.9215], ["Zn", "2n", 0.2487, 0.5, 0.7552], ["Al", "1h", 0.5, 0.5, 0.5]], "relaxed_in": "r²SCAN", "starting_structure": "a calculated one, made by putting other elements into a structure from the Materials Project or the Crystallography Open Database and relaxing it with the learned potential PET-OMat"}, "values": {"plasma_frequency_eV": 4.22, "rms_fermi_velocity_1e5_m_per_s": 4.83, "resistivity_times_mean_free_path_1e-16_ohm_m2": 14.2, "lowest_plasma_frequency_eV": 3.52, "highest_plasma_frequency_eV": 5.17, "resistivity_times_mean_free_path_along_best_axis_1e-16_ohm_m2": 9.98, "resistivity_times_mean_free_path_along_worst_axis_1e-16_ohm_m2": 19.6}, "ground_state": {"method": "r²SCAN", "program": "dft", "energy_above_hull_meV_per_atom": 2, "magnetic_order": "none"}, "notes_on_the_results": {"notes": ["The plasma frequency is 5.17 eV along b, 3.81 at 22° from a and 3.52 at 8° from [101], with a root mean square of 4.22. On their own k-mesh, these sums have 0.48 states per eV and atom at the Fermi level.", "The resistivity times λ is 9.98 × 10⁻¹⁶ Ω m² along b, 16.7 at 17° from a and 19.6 at 17° from the normal to the ab plane, with a harmonic mean of 14.2."]}, "run_times": {"this_property": ["r²SCAN single point with band energies, 9 runs (12 atoms, 252 k-points): from 18 s (bands at 110 k-points) to 38 s (bands at 736 k-points) on 16 vCPUs (AMD EPYC), summing to 4.3 min.", "BoltzTraP2, band interpolation and Boltzmann transport, 4 runs (12 atoms, 8 bands): from 3 s (110 irreducible k-points) to 21 s (2,094 irreducible k-points) on 4 vCPUs (Intel Xeon), summing to 34 s.", "Together these used 71 vCPU-minutes."]}}